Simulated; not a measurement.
{"formula": "CoTi3Sn2(PO4)6", "space_group": "P1", "property": "electronic permittivity and Born charges", "method": {"name": "HSE06 perturbation theory, with the ions held, on the structure from r²SCAN+U (U = 2.3 eV on Co and 1.4 eV on Ti), in its magnetic order", "program": "dft", "known_error": "In our tests of HSE06 on 15 magnetic insulators, beside four in which it gave no value or didn't finish, the electronic permittivity was typically 6% from the measured one, and no crystal's mean error was much over 10%, except in two compounds of Eu, whose values were 20 and 51% too high."}, "notes": ["The indices and the reflectance, at normal incidence, hold well below the gap and above the vibrations, and the polarisability is by Clausius and Mossotti's relation. A single permittivity is a mean over directions, and the single index and the reflectance follow from the mean electronic permittivity. The principal indices are listed lowest first, and the birefringence is their spread.", "Tensors have x along a and y in the plane of a and b, and a Born tensor is that of the atom at its site's listed position, with a row for each direction of the field. An element's sites are numbered in the structure's order.", "The structure's stability wasn't tested in HSE06.", "The values leave out spin–orbit coupling.", "The remaining notes are on the crystal's structure and ground state.", "In our tests on oxides, the gap in r²SCAN with a U missed measured ones by 0.5 eV on average, and was about as often too wide as too narrow.", "r²SCAN+U can choose the wrong magnetic order, or give one to a crystal that really has none.", "With a U, an order of the d orbitals can distort a crystal far more than it really does."], "caution": "The crystal's structure or ground state is in some doubt; see the notes after the results.", "structure": {"cell": {"a": 8.331, "b": 8.35, "c": 9.147, "alpha": 90.12, "beta": 117.02, "gamma": 119.92}, "sites": [["Co", "1a", 0, 0, 0], ["Ti", "1a", 0.3698, 0.1873, 0.5601], ["Ti", "1a", 0.3878, 0.6968, 0.0866], ["Ti", "1a", 0.9749, 0.4896, 0.4669], ["Sn", "1a", 0.6467, 0.3259, 0.9766], ["Sn", "1a", 0.7324, 0.87, 0.6053], ["P", "1a", 0.1746, 0.7998, 0.2734], ["P", "1a", 0.1873, 0.8794, 0.7771], ["P", "1a", 0.4623, 0.5872, 0.778], ["P", "1a", 0.4705, 0.381, 0.2724], ["P", "1a", 0.8912, 0.0955, 0.2726], ["P", "1a", 0.8964, 0.3138, 0.7783], ["O", "1a", 0.008, 0.868, 0.7981], ["O", "1a", 0.0713, 0.49, 0.9358], ["O", "1a", 0.0808, 0.6154, 0.325], ["O", "1a", 0.0813, 0.7326, 0.6107], ["O", "1a", 0.0841, 0.1131, 0.44], ["O", "1a", 0.2559, 0.5283, 0.6113], ["O", "1a", 0.3215, 0.0827, 0.7585], ["O", "1a", 0.3228, 0.1963, 0.1279], ["O", "1a", 0.3231, 0.975, 0.4404], ["O", "1a", 0.3304, 0.8066, 0.2239], ["O", "1a", 0.3451, 0.8608, 0.9344], ["O", "1a", 0.4175, 0.532, 0.2257], ["O", "1a", 0.4417, 0.5855, 0.9348], ["O", "1a", 0.4587, 0.35, 0.4376], ["O", "1a", 0.5119, 0.4337, 0.7585], ["O", "1a", 0.6518, 0.7867, 0.8002], ["O", "1a", 0.6733, 0.2439, 0.7587], ["O", "1a", 0.6916, 0.8917, 0.223], ["O", "1a", 0.7073, 0.47, 0.3258], ["O", "1a", 0.8536, 0.2423, 0.325], ["O", "1a", 0.8778, 0.3552, 0.6121], ["O", "1a", 0.9291, 0.1466, 0.7991], ["O", "1a", 0.9392, 0.1348, 0.1322], ["O", "1a", 0.994, 0.8068, 0.1322]], "relaxed_in": "r²SCAN+U (U = 2.3 eV on Co and 1.4 eV on Ti)", "starting_structure": "a calculated one from the Materials Project"}, "values": {"electronic_permittivity": 3.45, "refractive_index": 1.86, "principal_refractive_indices": [1.846, 1.848, 1.879], "birefringence": 0.032, "reflectance_below_the_gap": 0.09, "electronic_polarisability_Å3_per_formula_unit": 50.4, "electronic_permittivity_tensor": [[3.41, 0, 0], [0, 3.41, 0], [0, 0, 3.53]], "born_charges_e": [{"site": "Co", "mean": 2.41, "tensor": [[2.29, -0.17, 0.01], [0.16, 2.31, -0.01], [0.03, -0.01, 2.64]]}, {"site": "Ti1", "mean": 5.3, "tensor": [[5.24, 0.05, -0.02], [-0.06, 5.25, -0.01], [0, 0, 5.41]]}, {"site": "Ti2", "mean": 6.1, "tensor": [[5.89, -0.66, 0], [0.67, 5.89, -0.01], [0, 0.03, 6.5]]}, {"site": "Ti3", "mean": 6.02, "tensor": [[5.85, -0.51, 0], [0.52, 5.86, 0], [0.01, 0, 6.34]]}, {"site": "Sn1", "mean": 3.14, "tensor": [[2.6, -0.08, -0.01], [0.11, 2.58, 0], [-0.02, 0, 4.23]]}, {"site": "Sn2", "mean": 2.74, "tensor": [[2.51, -0.05, 0.02], [0.06, 2.54, 0], [0.02, 0, 3.16]]}, {"site": "P1", "mean": 4.62, "tensor": [[4.78, 0.4, -1.04], [-0.37, 4.84, 0.63], [-0.71, -0.4, 4.24]]}, {"site": "P2", "mean": 4.38, "tensor": [[4.41, 0.35, -0.33], [-0.68, 4.66, 0.15], [0.26, -0.08, 4.06]]}, {"site": "P3", "mean": 4.38, "tensor": [[4.74, 0.48, 0.29], [-0.54, 4.33, 0.23], [-0.21, -0.2, 4.06]]}, {"site": "P4", "mean": 4.65, "tensor": [[4.86, 0.39, -0.04], [-0.35, 4.82, -1.18], [0.69, -0.44, 4.27]]}, {"site": "P5", "mean": 4.63, "tensor": [[4.83, 0.34, 1.1], [-0.41, 4.81, 0.61], [0.01, 0.81, 4.25]]}, {"site": "P6", "mean": 4.38, "tensor": [[4.46, 0.72, 0.05], [-0.32, 4.61, -0.36], [-0.07, 0.26, 4.07]]}, {"site": "O1", "mean": -2.0, "tensor": [[-3.34, 0.15, -0.43], [0.43, -1.01, 0.1], [-0.22, 0.08, -1.65]]}, {"site": "O2", "mean": -2.2, "tensor": [[-1.72, -0.75, -0.69], [-0.63, -2.19, -1.13], [-0.68, -1.38, -2.7]]}, {"site": "O3", "mean": -2.37, "tensor": [[-1.59, -1.01, 0.54], [-0.98, -3.44, 1.0], [0.63, 1.18, -2.08]]}, {"site": "O4", "mean": -2.19, "tensor": [[-1.47, 0.6, 0.73], [0.77, -2.43, -1.45], [0.73, -1.3, -2.67]]}, {"site": "O5", "mean": -2.29, "tensor": [[-3.37, -0.13, -2.0], [-0.04, -1.12, 0.05], [-1.38, 0.01, -2.37]]}, {"site": "O6", "mean": -2.2, "tensor": [[-2.78, -0.02, -1.62], [0.14, -1.12, 0.09], [-1.5, 0.01, -2.69]]}, {"site": "O7", "mean": -2.31, "tensor": [[-1.32, -0.87, -0.05], [-0.82, -3.3, -0.02], [0.04, 0.21, -2.29]]}, {"site": "O8", "mean": -1.79, "tensor": [[-1.58, -0.33, -0.1], [-0.25, -1.84, -0.5], [-0.1, -0.6, -1.93]]}, {"site": "O9", "mean": -2.29, "tensor": [[-1.77, 0.98, 0.96], [1.06, -2.75, -1.76], [0.68, -1.2, -2.36]]}, {"site": "O10", "mean": -2.43, "tensor": [[-4.07, 0.32, 1.39], [0.36, -1.16, -0.2], [1.57, -0.13, -2.04]]}, {"site": "O11", "mean": -2.2, "tensor": [[-1.48, 0.5, -0.63], [0.61, -2.42, 1.16], [-0.85, 1.28, -2.7]]}, {"site": "O12", "mean": -2.43, "tensor": [[-1.59, 1.07, -0.5], [1.11, -3.64, 1.28], [-0.65, 1.4, -2.04]]}, {"site": "O13", "mean": -2.2, "tensor": [[-2.67, 0.09, 1.32], [0.2, -1.24, -0.04], [1.54, 0.09, -2.7]]}, {"site": "O14", "mean": -2.3, "tensor": [[-1.61, -0.99, 1.05], [-0.89, -2.9, 1.73], [0.7, 1.22, -2.38]]}, {"site": "O15", "mean": -2.31, "tensor": [[-2.07, 1.26, 0.02], [1.3, -2.56, 0.04], [0.17, -0.15, -2.29]]}, {"site": "O16", "mean": -2.0, "tensor": [[-1.83, -1.26, 0.29], [-0.99, -2.53, 0.33], [0.15, 0.14, -1.65]]}, {"site": "O17", "mean": -2.31, "tensor": [[-3.54, -0.46, 0.04], [-0.42, -1.09, -0.04], [-0.2, -0.07, -2.29]]}, {"site": "O18", "mean": -2.43, "tensor": [[-2.2, -1.46, -0.88], [-1.43, -3.06, -1.1], [-0.91, -1.29, -2.04]]}, {"site": "O19", "mean": -2.38, "tensor": [[-3.84, -0.3, -1.15], [-0.29, -1.19, -0.03], [-1.35, -0.03, -2.1]]}, {"site": "O20", "mean": -2.38, "tensor": [[-2.11, 1.29, 0.59], [1.31, -2.93, -0.98], [0.7, -1.15, -2.1]]}, {"site": "O21", "mean": -2.2, "tensor": [[-1.59, -0.84, 0.89], [-0.67, -2.32, 1.37], [0.77, 1.31, -2.7]]}, {"site": "O22", "mean": -2.01, "tensor": [[-1.37, 0.72, 0.12], [0.99, -3.0, -0.44], [0.04, -0.2, -1.65]]}, {"site": "O23", "mean": -1.77, "tensor": [[-2.02, -0.03, 0.44], [0.08, -1.39, 0.12], [0.58, 0.2, -1.91]]}, {"site": "O24", "mean": -1.77, "tensor": [[-1.52, 0.22, -0.36], [0.28, -1.87, 0.37], [-0.45, 0.4, -1.9]]}]}, "ground_state": {"method": "r²SCAN+U", "program": "dft", "energy_above_hull_meV_per_atom": 5, "magnetic_order": "ferromagnetic", "kind_of_order_is_decided_in_this_method": false}, "notes_on_the_results": {"notes": ["The remaining notes are on the crystal's structure and ground state.", "The crystal's structure is within 0.1 Å of space group R3.", "The crystal's relaxation began in space group R3 with 36 atoms in the primitive cell, and didn't keep that symmetry.", "The magnetic order is undecided, since the lowest states are too close to rank with confidence. The spins lie 8.3 Å or more apart and hardly couple, so they would be paramagnetic at all but the lowest temperatures."]}, "run_times": {"this_property": ["HSE06 single point (36 atoms, 12 k-points, spin-polarised): 15 min on 16 vCPUs (Intel Xeon).", "HSE06 DFPT permittivity and Born charges with their ground state (36 atoms, 12 k-points, further k-points of its own for the field's response, spin-polarised): 24 min on 32 vCPUs (Intel Xeon).", "Together these used 17 vCPU-hours."]}}